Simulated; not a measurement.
{"material": "amorphous Sn₅₀In₂₅Zn₂₅ oxide", "nominal_atomic_percent": {"In": 9.52, "O": 61.9, "Sn": 19.05, "Zn": 9.52}, "how_its_cells_were_made": "The learned potential PET-MAD-S 1.6 cooled 6 melts of about 100 atoms (starting temperature 3600 to 4000 K) at 80 to 88 K/ps, with its pressure corrected to DFT's, to 45% of their starting temperature, and then to 300 K in a few ps. VASP, in r²SCAN+rVV10 without spin, then relaxed each glass's atoms and volume at 0 K. Springs kept the hot anions from pairing. So fast a quench leaves more disorder than a real glass has, and the composition may really crystallise or unmix.", "cell": "Number 1 of 6. One cell's values scatter about the glass's.", "atoms_in_the_cell": {"In": 10, "O": 63, "Sn": 19, "Zn": 10}, "structure": {"method": "A learned potential's quench, last relaxed in r²SCAN+rVV10 by our DFT code.", "cubic_cell_side_angstrom": 10.885, "positions_angstrom": {"In": [[0.13, 7.73, 9.31], [6.31, 0.26, 6.83], [9.44, 9.29, 1.34], [5.93, 8.71, 1.33], [4.02, 5.47, 2.54], [1.22, 3.87, 4.23], [3.85, 10.87, 3.87], [7.33, 0.76, 3.14], [4.71, 10.8, 9.84], [6.58, 2.84, 0.01]], "O": [[10.66, 6.21, 0.04], [4.99, 1.54, 8.22], [0.38, 9.26, 7.82], [8.61, 5.22, 9.15], [0.15, 10.51, 1.85], [2.0, 5.01, 6.0], [3.12, 6.61, 4.08], [0.25, 5.82, 4.02], [9.66, 9.49, 10.15], [6.58, 9.89, 10.58], [7.29, 7.06, 3.38], [10.28, 2.96, 4.91], [4.47, 0.68, 5.72], [1.91, 0.54, 7.42], [4.89, 1.57, 0.21], [0.36, 3.6, 9.97], [2.51, 8.75, 2.41], [1.8, 2.37, 5.64], [1.35, 8.5, 10.85], [3.95, 9.54, 0.47], [2.58, 5.61, 10.07], [7.6, 2.0, 1.54], [5.27, 9.83, 8.1], [2.09, 6.15, 1.66], [2.65, 3.22, 8.36], [0.71, 6.25, 7.98], [2.83, 0.79, 2.2], [8.72, 5.29, 2.28], [6.58, 7.42, 8.48], [7.58, 2.41, 9.04], [3.3, 8.73, 6.31], [1.87, 0.38, 10.25], [5.26, 1.61, 3.24], [5.3, 4.85, 4.15], [7.92, 7.62, 0.27], [4.58, 3.43, 6.35], [0.79, 8.11, 5.17], [10.46, 1.46, 8.58], [7.62, 9.63, 2.41], [1.88, 10.58, 4.47], [8.0, 10.22, 7.73], [5.16, 4.05, 1.34], [3.02, 3.65, 3.18], [10.31, 7.83, 2.57], [5.67, 4.23, 9.5], [7.1, 10.67, 4.95], [9.4, 1.24, 3.17], [0.22, 3.66, 2.15], [3.45, 8.0, 9.12], [9.09, 5.75, 5.75], [7.07, 2.27, 6.23], [8.81, 8.37, 5.13], [8.78, 3.75, 0.28], [9.82, 3.49, 7.28], [4.14, 6.0, 7.36], [5.8, 7.86, 5.82], [7.76, 3.49, 3.87], [10.52, 0.05, 5.78], [5.16, 9.19, 3.4], [2.63, 3.3, 0.45], [9.15, 7.77, 8.16], [7.04, 4.74, 6.81], [4.77, 6.94, 1.12]], "Sn": [[8.74, 5.81, 0.25], [8.55, 3.68, 5.71], [4.72, 7.96, 7.63], [2.4, 5.21, 8.01], [3.92, 2.41, 1.81], [3.34, 1.87, 6.9], [6.97, 8.77, 4.43], [0.13, 1.81, 6.63], [7.8, 8.98, 9.29], [1.09, 4.72, 0.6], [9.27, 6.75, 3.9], [9.18, 3.07, 2.32], [1.36, 7.43, 3.28], [9.43, 3.2, 9.22], [1.56, 9.72, 6.24], [1.97, 10.21, 1.08], [3.12, 7.55, 0.11], [6.07, 3.27, 7.81], [8.0, 6.3, 7.55]], "Zn": [[1.76, 2.22, 9.83], [9.45, 9.48, 6.66], [4.06, 4.36, 10.43], [5.55, 2.9, 4.68], [0.55, 6.4, 6.06], [4.13, 8.06, 4.7], [3.99, 5.26, 5.55], [0.29, 10.66, 9.21], [6.88, 5.16, 3.18], [0.1, 0.25, 3.74]]}}, "density": {"method": "The volume that VASP's r²SCAN+rVV10 gave after the learned potential's quench.", "known_error": "It was 4% from the measured density (root mean square) in 45 oxide glasses and dense films.", "g_per_cm3": 6.52}, "thermal_conductivity": {"method": "Calculated by the harmonic theory of Allen and Feldman, in r²SCAN+rVV10 without spin, by our plane-wave PAW DFT code. That relaxed the cell's atoms again at its volume, to 0.003 eV/Å, and found its force constants by perturbation theory, at 500 eV and Γ. They were interpolated to 4×4×4 wavevectors, with the long-ranged forces of the Born charges. A mode's diffusivity sums its couplings to the others by the heat flux, and we gave that sum's delta function a Gaussian's standard deviation of 1 meV, which is four spacings of the lower half of the modes. The modes have Bose–Einstein statistics, and the structure is frozen at every temperature. Anharmonicity, the long free paths of sound waves, any electrons' heat and a film's interfaces are left out.", "known_error": "It usually reads low, and it failed its check on films. For about 55 bulk oxide glasses at room temperature, it gave a median 0.8 of the measured value, and 0.65 to 1.1 for eight in ten. About a quarter of those were measured as diffusivities, which we multiplied by our own heat capacities. For 19 oxide and nitride films the median was 0.8 too, but that range was 0.5 to 1.6, and it predicted the changes between one laboratory's films no better than assuming none. In–Zn and In–Ga–Zn oxides read 0.45 to 0.75, and no oxide of Hf or Zr could be checked. Other temperatures are nearly unchecked, and the cold values can be much lower still, as Si₃N₄'s was at 100 K.", "at_300_k_w_per_m_k": 0.815, "along_x_y_and_z_at_300_k_w_per_m_k": [0.785, 0.783, 0.876], "by_temperature_w_per_m_k": {"100 K": 0.451, "150 K": 0.596, "200 K": 0.697, "250 K": 0.766, "300 K": 0.815, "400 K": 0.873, "500 K": 0.905, "600 K": 0.924}}, "dielectric_response": {"method": "Perturbation theory in r²SCAN+rVV10 by our DFT code, on a shifted 2×2×2 mesh, with the ions' part from the harmonic modes at Γ. One soft mode can dominate that part in a cell.", "known_error": "These weren't themselves checked against measurements. In 356 oxide cells both constants were a median 2% above those of a method in VASP, whose static constant erred by about 25% against measured oxides. That one was 1.6 to 1.8 times too high for five of nine films with much La or Zr, and only 0.4 to 0.6 of the four highest measured constants, those of Nb₂O₅, SrTa₂O₆, LaLuO₃ and a bismuth borate.", "electronic_dielectric_constant": 4.34, "static_dielectric_constant": 18.0, "mean_born_charges_e": {"In": 3.37, "O": -2.1, "Sn": 4.03, "Zn": 2.19}}, "run_times": ["r²SCAN+rVV10 relaxation, perturbation theory with a field and Allen–Feldman sums in our DFT code (102 atoms): 612 s on 16 vCPUs (AMD EPYC)."]}